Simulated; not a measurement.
{"formula": "NaPr(SeO4)2", "space_group": "P-1", "property": "point defect", "of": {"defect": "Na vacancy"}, "method": {"name": "HSE06 supercell at one k-point, with the atoms held where r²SCAN left them after a search in PBEsol, and corrected for its size", "program": "VASP 6.6.1, with our DFT code for the band gap and the permittivities, and pydefect 0.10.1 for the correction", "known_error": "This sort of defect wasn't checked systematically, but donors' levels deeper than 0.1 eV were 0.3 eV from measured ones on average, and anion vacancies' 0.5 eV; it binds localised holes less deeply than our study in r²SCAN, by up to 2 eV in the widest gaps."}, "notes": ["Charges from +1 to −1 were calculated, in a supercell of 72 atoms whose images lie 9.7 Å apart. There, at one mean-value k-point, away from Γ, VASP relaxed eight defect structures with PBEsol, and then, with r²SCAN, the best at each charge that the defect held. A relaxation stops, often at its first step in the second functional, once it is predicted to gain under 4 meV more in the first or 8 meV in the second, and that gain is counted. One that runs out of steps may have up to 50 meV left. The size correction (after Kumagai and Oba) uses a static permittivity of 6.9 to 9.5 by axis.", "A real Pr ion may take a hole itself, and turn tetravalent, so a state or level that has holes on other atoms may not be real.", "The remaining notes are on the crystal's structure and ground state.", "Pr is calculated as trivalent, with its 4f electrons held in the core, so their moment and levels are left out. Its PAW file is pslibrary's, regenerated with an added f projector that was set by agreement with VASP.", "Pr's filled 4f level can really lie above the anions' bands, and narrow the gap greatly.", "The gap in r²SCAN is usually too narrow, unless a real 4f level lies inside it."], "caution": "Some of these results are doubtful; see the notes after them.", "structure": {"cell": {"a": 6.611, "b": 7.158, "c": 7.382, "alpha": 80.85, "beta": 82.91, "gamma": 89.58}, "sites": [["Na", "2i", 0.0723, 0.1915, 0.2171], ["Pr", "2i", 0.3566, 0.694, 0.3009], ["Se", "2i", 0.1339, 0.3146, 0.7162], ["Se", "2i", 0.4274, 0.7856, 0.7883], ["O", "2i", 0.0058, 0.8534, 0.3381], ["O", "2i", 0.0327, 0.5161, 0.2613], ["O", "2i", 0.2575, 0.2443, 0.8932], ["O", "2i", 0.2725, 0.7972, 0.9784], ["O", "2i", 0.2859, 0.7865, 0.6201], ["O", "2i", 0.3213, 0.3871, 0.5481], ["O", "2i", 0.4096, 0.0356, 0.2593], ["O", "2i", 0.4358, 0.4052, 0.1812]], "relaxed_in": "r²SCAN", "starting_structure": "a calculated one from the Materials Project"}, "values": {"host_band_gap_eV": 5.78, "stable_charges": [0, -1], "further_charges_may_be_stable": true, "transition_levels": [{"charges": "0/-1", "above_valence_band_eV": 0.68, "below_conduction_band_eV": 5.1}]}, "ground_state": {"method": "r²SCAN", "program": "our DFT code", "energy_above_hull_meV_per_atom": 0, "magnetic_order_without_4f_moments": "none"}, "notes_on_the_results": {"notes": ["VASP then ran HSE06 on two of the defect's structures and on the perfect cell, with the atoms held. Those are the states that were stable in r²SCAN or might become so, and the hybrid hasn't tested any other charge. The valence-band top is the perfect cell's highest level, moved by r²SCAN's step from its k-point to the true top, and the gap of 5.8 eV is HSE06's by our DFT code. The 4f electrons of Pr are held in the core, so any band edge, level or trapping that they would bring is left out.", "As the Fermi level rises through the gap, the defect's charge goes from 0 to −1. (0/−1) lies 0.68 eV above the valence-band top and 5.10 eV below the conduction-band bottom. No positive state was found to be stable in the gap (but no starting structure put a second hole into the first one's distortion).", "Counting from the valence-band top, the study from r²SCAN's energies, in the same gap, has (0/−1) at 1.48 eV. That study's energy at a charge of 0 isn't plain r²SCAN's, whose self-interaction tends to spread a carrier. The trapped hole's energy is taken from its orbital, as calculated in the same structure without that carrier.", "At a charge of −1, its 7 nearest O (at first 2.41 to 2.84 Å away) move about 0.1 Å outwards. At a charge of 0, with one unpaired electron and 70% of the atoms' spin on one O, its 7 nearest O (at first 2.41 to 2.84 Å away) move by up to 0.2 Å outwards.", "At a charge of 0, HSE06 leaves a force of 0.9 eV/Å, net of any in the perfect cell, on an atom, so that state might gain up to some tenths of an eV by relaxing. With self-interaction taken out, the study in r²SCAN traps a hole 1.48 eV from the valence-band top, at a charge of 0. Methods can differ by half an eV or more on such a carrier, even on one structure.", "HSE06 often makes so wide a gap too narrow, by a few tenths of an eV or, in the widest, by over 2 eV, so levels may lie further from one edge or both than is given, and one just inside the true gap may be missed."]}, "run_times": {"this_property": ["Our DFT code, r²SCAN single point (24 atoms, 36 k-points): 24 s on 4 vCPUs (AMD EPYC).", "Our DFT code, HSE06 single point (24 atoms, 16 k-points): 1.8 min on 16 vCPUs (AMD EPYC).", "Our DFT code, r²SCAN single point with band energies (24 atoms, 60 k-points, bands at 4 k-points): 10 s on 16 vCPUs (AMD EPYC).", "Our DFT code, r²SCAN DFPT Γ-point phonons, permittivity and Born charges with their ground state (24 atoms, 36 k-points, 4×4×4 k-mesh for the field's response in a reduced basis): 30 min on 16 vCPUs (AMD EPYC).", "pydefect, finite-size charge corrections, 17 runs: 2 to 4 s each on 4 vCPUs, summing to 46 s.", "Its runs, timed or not, include those on the perfect crystal, and the semilocal search for the defect's structures."]}}